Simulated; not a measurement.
{"formula": "Lu5Si3", "space_group": "P6_3/mcm", "property": "relaxed structure and ground state", "method": {"name": "r²SCAN", "program": "VASP 6.6.1", "in_general": "The crystal is relaxed with density functional theory in VASP, a plane-wave PAW code, using r²SCAN, a meta-GGA functional, with spin. DFT starts from a learned potential's guess (PET-MAD or PET-OMat) where that lies near the starting structure, and from the starting structure too where the guess goes far. A few collinear magnetic orders are tried wherever a moment survives, and the relaxation keeps the starting symmetry unless such an order lowers it. All this is at 0 K, for perfectly ordered crystals, without zero-point energy, spin–orbit coupling, a Hubbard U or long-range dispersion forces. VASP gives the energies, forces and stresses, and our own optimiser moves the atoms and the cell, with the stress corrected for the finite cutoff."}, "structure": {"cell": {"a": 8.202, "c": 6.144}, "sites": [["Lu", "4d", "1/3", "2/3", 0], ["Lu", "6g", 0.242, 0, 0.25], ["Si", "6g", 0.6057, 0, 0.25]], "relaxed_in": "r²SCAN", "starting_structure": "a measured one from the Crystallography Open Database", "before_relaxation": {"space_group": "P6_3/mcm", "cell": {"a": 8.2, "c": 6.142}, "sites": [["Lu", "4d", "1/3", "2/3", 0], ["Lu", "6g", 0.2412, 0, 0.25], ["Si", "6g", 0.6045, 0, 0.25]]}}, "values": {"volume_Å3_per_atom": 22.37, "density_g_per_cm3": 8.9, "formation_energy_eV_per_atom": -0.754, "cohesive_energy_eV_per_atom": 5.2, "band_gap_eV": 0.0, "magnetic_order": "none"}, "measured": ["Measured at an unlisted temperature: a = 8.200 Å and c = 6.142 Å (Zeitschrift für Naturforschung B 59, 969, 2004; COD 7222809). The relaxed volume is 0.1% larger. In the measured cell, the relaxed fractional coordinates put every atom within 0.01 Å of its measured place."], "notes_on_the_results": {"notes": ["Relaxed Lu₅Si₃: space group P6_3/mcm, 16 atoms in the primitive cell, 22.37 Å³ per atom, 8.90 g/cm³", "Neighbours: Lu1 has 6 Si at 2.95 Å and 8 Lu (2 at 3.07 and 6 at 3.53 Å). Lu2 has 5 Si (2 at 2.82, 1 at 2.98 and 2 at 3.32 Å) and 10 Lu (2 at 3.44, 4 at 3.53 and 4 at 3.66 Å). Si has 9 Lu at 2.82 to 3.32 Å. The shortest Si–Si distance is 3.53 Å.", "Formation energy: −0.754 eV per atom, from hcp Lu (space group P6_3/mmc, ferromagnetic in r²SCAN, unlike the real metal; the moments lower it by about 25 meV per atom) and Si (space group Fd-3m).", "Cohesive energy: 5.20 eV per atom, from free atoms. The elements' own are Lu 4.31, Si 4.67. These all leave out spin–orbit coupling, which usually lowers a free atom's energy more than a bound one's, and so would probably lower the crystal's cohesive energy.", "Magnetism: no moments. No lower state came from starting with parallel spins.", "Band gap (r²SCAN): none, so it is a metal. The density of states at the Fermi level, averaged over about 0.1 eV, is 0.47 per eV per atom."]}, "run_times": {"this_calculation": ["The learned potential PET-MAD, first guess at the structure, which DFT may not use (16 atoms): 11 s on 4 vCPUs (AMD EPYC).", "VASP, r²SCAN single point, 2 runs (16 atoms, light settings): 6.7 min (3×3×3 k-mesh, spin-polarised) and 7.5 min (80 k-points) on 4 vCPUs (AMD EPYC).", "VASP, r²SCAN single point, 2 runs (16 atoms): 5.9 min (80 k-points, spin-polarised, light settings) and 8.1 min (175 k-points) on 16 vCPUs.", "The learned potential PET-OMat, finite-difference Hessian to precondition DFT's relaxation (16 atoms): 10 s on 4 vCPUs (AMD EPYC).", "VASP, r²SCAN relaxation (16 atoms, 80 k-points, 4 steps): 11 min on 16 vCPUs (Intel Xeon).", "VASP, r²SCAN single point with band energies (16 atoms, 175 k-points, bands at 64 k-points): 18 min on 16 vCPUs (AMD EPYC).", "Together these used 12 vCPU-hours."]}}